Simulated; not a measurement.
{"formula": "BaGa4Te7", "space_group": "Pmn2_1", "property": "orbital make-up of the electronic states", "method": {"name": "r²SCAN+rVV10, with Löwdin's projections of the states", "program": "our DFT code", "known_error": "In our tests on 61 crystals, our DFT code and VASP agreed within 0.05 eV on a centre and 1 point on a share nine times in ten, but another choice of orbitals often changes a share by 10 to 60% of itself, and typically moves a centre by 0.1 eV, or by 0.3 for an early metal's d and 0.7 for a metal's p."}, "notes": ["Our DFT code projects the states on free atoms' orbitals, made orthogonal by Löwdin's method, and our own script averages over energy, so counts and shares are approximate.", "A shell's centre is the mean energy of the middle 80% of its filled states, over all its element's atoms, and its marks are the means around their 10% and 90% points. Its count includes its share of the bonds, so a formally empty shell has one too.", "Energies are from the valence-band top, and states are counted down to −17 eV. A shell may have gaps between its marks, so its centre is a mean and needn't be a level. Weight in a distant band can pull a mark far out, and the centre too.", "The shares of the highest filled and the lowest empty state are means over any states that are degenerate with them. Those within 0.3 eV can differ, since a flatter band nearby can outweigh that state.", "The rest of the states lies in shells that aren't named, such as most elements' outer s, or in no orbital, as between the atoms. Most metals' empty p shells aren't projected on, so their neighbours' counts and shares take in part of that weight.", "The empty d shell of Ba is projected on for the shares, and not for the counts.", "The d shell of Ba is wide enough to take in part of the neighbours' states, so its weight in the filled states can be too high.", "These states are calculated without spin–orbit coupling, which would split Ba 5p and Te 5p.", "The remaining notes are on the crystal's structure and ground state.", "The gap in r²SCAN+rVV10 is typically 20 to 30% too narrow, by our tests.", "With spin–orbit coupling a gap in r²SCAN+rVV10 is usually too narrow, so it needn't be nearer the real one than the gap without."], "caution": "The crystal's structure or ground state is in some doubt; see the notes after the results.", "values": {"filled_shells": {"Ba 5p": {"electrons_per_atom": 6.0, "centre_eV": -13.71, "lower_mark_eV": -13.7, "upper_mark_eV": -13.6}, "Ga 4s": {"electrons_per_atom": 1.1, "centre_eV": -6.97, "lower_mark_eV": -11.8, "upper_mark_eV": -4.0}, "Ga 4p": {"electrons_per_atom": 1.9, "centre_eV": null, "lower_mark_eV": null, "upper_mark_eV": -1.4}, "Te 5s": {"electrons_per_atom": 1.7, "centre_eV": -10.72, "lower_mark_eV": -12.0, "upper_mark_eV": -6.1}, "Te 5p": {"electrons_per_atom": 4.4, "centre_eV": -2.22, "lower_mark_eV": -5.3, "upper_mark_eV": -0.5}}, "shares_within_0.3_eV_of_the_valence_band_top_percent": {"Te 5p": 89, "Ba 5d": 4, "Ga 4p": 4, "Te 5s": 1, "Ga 4s": 1, "the rest": 2}, "shares_within_0.3_eV_of_the_conduction_band_bottom_percent": {"Te 5p": 33, "Ga 4s": 30, "Ga 4p": 14, "Ba 5d": 12, "Te 5s": 5, "the rest": 7}, "shares_of_the_highest_filled_state_percent": {"Te 5p": 90, "Ga 4p": 3, "Ba 5d": 2, "Te 5s": 1, "the rest": 3}, "shares_of_the_lowest_empty_state_percent": {"Te 5p": 29, "Ga 4s": 27, "Ba 5d": 18, "Ga 4p": 14, "Te 5s": 5, "the rest": 7}}, "structure": {"cell": {"a": 16.608, "b": 7.029, "c": 6.74}, "sites": [["Ba", "2a", 0, 0.1447, 0], ["Ga", "4b", 0.1215, 0.6659, 0.334], ["Ga", "4b", 0.2489, 0.179, 0.3481], ["Te", "2a", 0, 0.8646, 0.4677], ["Te", "4b", 0.1111, 0.3154, 0.4547], ["Te", "4b", 0.1111, 0.6908, 0.9491], ["Te", "4b", 0.2394, 0.1839, 0.9528]], "relaxed_in": "r²SCAN+rVV10", "starting_structure": "a calculated one from the Alexandria database"}, "ground_state": {"method": "r²SCAN+rVV10", "program": "our DFT code", "energy_above_hull_meV_per_atom": 24, "magnetic_order": "none"}, "notes_on_the_results": {"notes": ["Part of Ga 4p lies far down, among the s bands, which pull its lower mark down to −11.2 eV, and can pull its centre too, which comes out at −4.70 eV, so neither is given as a value.", "The highest energy at which Ba 5p holds most of the states is −13.66 eV, and the next band begins 1.10 eV above that.", "The remaining notes are on the crystal's structure and ground state.", "The ground state's band edges weren't searched for again with spin–orbit coupling, so its gap with that may be too wide."]}, "run_times": {"this_property": ["Our DFT code, r²SCAN+rVV10 single point with density of states, 2 runs (24 atoms, 48 k-points, 288-point k-mesh for the density of states): 4.5 to 5.3 min each on 16 vCPUs (AMD EPYC).", "Of these, the runs added for the analysis of the shells (methods run: r²SCAN+rVV10) used 72 vCPU-minutes.", "Of these, the runs added for the analysis of the band edges (methods run: r²SCAN+rVV10) used 84 vCPU-minutes.", "A calculation may also rest on runs that weren't added for it."]}}